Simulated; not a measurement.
{"formula": "Sr2PtInO6", "space_group": "Fm-3m", "property": "magnetocrystalline anisotropy and orbital moments", "method": {"name": "r²SCAN with spin–orbit coupling, by second variation with a local stand-in for r²SCAN's exchange–correlation kernel in the spins' response", "program": "dft", "known_error": "On 20 ferromagnetic metals in our tests, given their measured structures and orders, it had the measured easy direction for 15 and the anisotropy constant within a factor of two for 10, but another order can reverse its sign."}, "notes": ["These values belong to the calculated collinear order, which may well not be the real one, and another order would have others.", "The finest k-mesh has 343 points, with 82 empty bands and a smearing of 0.1 eV.", "By its cubic symmetry the crystal has no anisotropy of second order.", "The remaining notes are on the crystal's structure and ground state.", "Without a U, r²SCAN can turn an insulating oxide or halide with moments into a metal.", "The magnetic orders were compared without spin–orbit coupling, which is strong on Pt, and can change which is lowest.", "r²SCAN can give a metal moments that are too large, or that the real one lacks, and can choose the wrong order."], "caution": "The crystal's structure or ground state is in some doubt; see the notes after the results.", "values": {"anisotropy_constant_MJ_per_m3": null}, "structure": {"cell": {"a": 8.096}, "sites": [["Sr", "8c", 0.25, 0.25, 0.25], ["Pt", "4a", 0, 0, 0], ["In", "4b", 0.5, 0.5, 0.5], ["O", "24e", 0.2419, 0, 0]], "relaxed_in": "r²SCAN", "starting_structure": "a calculated one from the Alexandria database"}, "ground_state": {"method": "r²SCAN", "program": "dft", "energy_above_hull_meV_per_atom": 56, "magnetic_order": "ferromagnetic"}, "notes_on_the_results": {"notes": ["None of the figures below is given as a value, since it is an oxide or a halide that comes out as a metal, which is often false and then spoils the anisotropy.", "Spin–orbit coupling is added to the collinear state by second variation. In r²SCAN the spin moments within atomic spheres are Pt 0.28, O 0.07 μB. The net spin moment gives μ₀M = 0.07 T.", "Orbital moments within atomic spheres, in second variation, with the spins along a, and positive where parallel to the atom's spin: Pt 0.112; O 0.012 μB.", "The remaining notes are on the crystal's structure and ground state.", "The Pt ions lie on a symmetry axis and, by a rough count from the net moment, may have their d level partly filled. Uniform strains that split it led to no clearly lower state, but no run started from a Jahn–Teller distortion that alternates from ion to ion. So r²SCAN could have missed a gap that needs such a distortion, or an order of the orbitals or charges.", "Spin–orbit coupling takes the ground state's largest spin moment from 0.33 to 0.05 μB."]}, "run_times": {"this_property": ["r²SCAN single point with force-theorem magnetic anisotropy (10 atoms, 7×7×7 k-mesh, spin-polarised): 52 s on 4 vCPUs (Intel Xeon)."]}}